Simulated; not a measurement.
{"formula": "FrScF4", "space_group": "Cmcm", "property": "electric field gradients and quadrupole couplings", "method": {"name": "r²SCAN", "program": "dft", "known_error": "In our tests on 74 crystals, 83 quadrupole couplings of various elements lay typically 10% from the measured ones, and within 25% four times in five, though small ones can be far off."}, "notes": ["The gradients are for atoms at rest. Vzz is the tensor's principal value of largest size. A coupling is the size of eQVzz/h, for the isotope's tabulated quadrupole moment Q (Stone, IAEA, INDC(NDS)-0833, 2021). A site's number counts its element's sites in the structure's order.", "We haven't compared a gradient at Fr with measurement, so the known error doesn't cover it.", "The values leave out spin–orbit coupling.", "The remaining notes are on the crystal's structure and ground state.", "Nearly all the compounds of Fr from which the hull is built are copies of like elements' compounds, so a missing competing phase is likelier than usual.", "The gap of a halide in r²SCAN is typically 25 to 35% too narrow, by our tests.", "With spin–orbit coupling a gap in r²SCAN is usually too narrow, so it needn't be nearer the real one than the gap without."], "caution": "Some of these results are doubtful; see the notes after them.", "values": {"sites": {"Fr": {"Vzz_1e21_V_per_m2": -17.6, "asymmetry": 0.81}, "Sc": {"Vzz_1e21_V_per_m2": -4.83, "asymmetry": 0.07, "Vzz_axis": "along b (towards a neighbouring F)", "isotope": "45Sc", "quadrupole_coupling_size_MHz": 25.7, "highest_NQR_line_MHz": 5.5}, "F1": {"Vzz_1e21_V_per_m2": 5.76, "asymmetry": 0.23}, "F2": {"Vzz_1e21_V_per_m2": 5.5, "asymmetry": 0.14}, "F3": {"Vzz_1e21_V_per_m2": 1.96, "asymmetry": 0.1}}}, "structure": {"cell": {"a": 4.124, "b": 14.364, "c": 8.201}, "sites": [["Fr", "4c", 0, 0.2912, 0.25], ["Sc", "4a", 0, 0, 0], ["F", "4b", 0, 0.5, 0], ["F", "4c", 0, -0.0042, 0.25], ["F", "8f", 0, 0.1373, 0.5019]], "relaxed_in": "r²SCAN", "starting_structure": "a guess, made by putting other elements into another crystal's structure, with its cell estimated from like compounds, by learned potentials and a fit to DFT's volumes"}, "ground_state": {"method": "r²SCAN", "program": "dft", "energy_above_hull_meV_per_atom": 4, "magnetic_order": "none"}, "notes_on_the_results": {"notes": ["Among the atoms of Sc, Vzz lies along 2 different directions.", "Where the asymmetry is near 1, Vzz's sign and axis say little."]}, "run_times": {"this_property": ["r²SCAN single point with electric field gradients (12 atoms, 162 k-points): 25 s on 4 vCPUs (Intel Xeon)."]}}